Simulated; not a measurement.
{"material": "amorphous SiO₂/largely crystalline HfO₂ with an oxide layer of 75% Ga and 25% Be", "family": "dipole layers between amorphous silica and largely crystalline hafnia", "design": {"dopant": "Be", "codopant": "Ga", "share": 75}, "added_cations_1e14_per_cm2": {"Be": 1.81, "Ga": 5.44}, "method": "Learned potentials made this structure. NEP89 quenched the two films, and PET-MAD relaxed them, and then, with every mass set to 25 u, melted the middle of the stack at 5000 K, held it at 3200 K for 4.5 ps, cooled it to 1400 K in 9 ps and then to 100 K, and relaxed it. r²SCAN at 500 eV (PAW, Γ point, dipole correction) then relaxed it for up to 12 steps, towards 0.12 eV/Å. Atoms tagged 0 stayed where the potentials put them, and those tagged 2 moved as one body. The undoped stacks' and crystalline oxides' values were calculated beforehand in the DFT code, with the same PAW files. A threshold shift is the vacuum step of a blank, which is the same stack with a layer of HfO₂, less this stack's.", "check_against_measurements": "This method missed its check: for six elements, differences between mean shifts were 0.32 V off, where 0.25 was allowed and predicting no change gives 0.44. That supports a large change's direction, and not its size. The other quantities are unchecked. No measured shift was compared for Be. No measured shift was compared for Ga.", "limits": "There is no silicon channel, gate metal or fixed charge, and the layer was put at the interface by hand. The potentials have no explicit long-range electrostatics. PET-MAD's energies favour large dipoles more than r²SCAN's do, so it probably exaggerates differences between layers. The slab's free faces can set its gap. The melt's height is fixed by an assumed volume for each oxide, which the added thickness mostly repeats.", "note": "This is one small glass. Its step scatters from glass to glass by 0.6 to 1.2 V, depending on the layer, so only the mean of many is a prediction. A state's shares are as the DFT code divides it among the atoms, and another division would give other shares.", "zero_of_the_shifts": "The blank only adds HfO₂ to HfO₂, which should shift nothing, yet its vacuum step lies 0.26 ± 0.05 V from that of the stack with no layer, for an unknown cause. So the zero of these shifts is unsure by about that much, and those from the blank were mostly more negative than the measured ones.", "threshold_shift_of_all_cells_V": {"mean": 0.163, "standard_error": 0.08, "cells": 128, "mean_from_the_stack_with_no_layer": 0.428}, "r2SCAN": {"vacuum_step_hafnia_less_silica_eV": -1.903, "slab_gap_eV": 3.539, "highest_filled_state_shares": {"Si": 0.03, "O": 0.94, "Hf": 0.0, "Ga": 0.01, "Be": 0.02}, "lowest_empty_state_shares": {"Si": 0.01, "O": 0.47, "Hf": 0.28, "Ga": 0.24, "Be": 0.0}, "threshold_shift_V": -0.118, "largest_force_left_eV_per_angstrom": 0.08, "dopants": {"Be": {"effective_coordination_number": 3.3, "oxygen_bond_angstrom": 1.624, "share_of_its_oxygens_on_Si": 0.5, "share_of_its_oxygens_on_Hf": 0.33}, "Ga": {"effective_coordination_number": 3.82, "oxygen_bond_angstrom": 1.855, "share_of_its_oxygens_on_Si": 0.27, "share_of_its_oxygens_on_Hf": 0.68}}, "Si_O_Si_bridges": 43, "oxygens_on_one_Si": 10, "O_O_bonds": 0}, "structure_from_the_learned_potentials": {"cell_angstrom": [10.5, 10.5, 28.0], "elements": "Si O O Si O O Si O O O O O O O O O O O Si Si O Si O O O O Si Si O O Si O O Si Si O Si O Si Si O O O O Si Si O O O O O O O Si Si O O O Si Si Si O O Si O O O Si O O O Si O Hf Hf O Hf O O O Hf O O Hf O O O O O O Hf Hf Hf O O O O Hf O Hf Hf O O Hf Hf O O Hf O Hf Hf O Hf O Hf O Hf O O O O O Hf O O Hf O O O Hf O O O O O O O O O O O Hf O Hf Ga O Ga Be O Ga O Ga O O O Ga O Be O Ga O O O", "tags": "1101100101110010011011110110010001000101000001111001001000110110100010101112221221122122211212112222111212211222211211112211221211212112212211121111111111111111111", "positions_angstrom": [[4.218, 10.037, 11.449], [3.414, 6.703, 9.646], [6.627, 9.704, 5.27], [8.492, 9.714, 11.279], [7.858, 7.121, 9.765], [6.718, 4.893, 7.464], [4.509, 2.993, 8.177], [5.885, 2.93, 9.021], [7.6, 8.615, 7.562], [2.772, 0.125, 11.85], [7.794, 6.158, 12.234], [7.233, 9.584, 10.247], [5.556, 5.339, 5.126], [1.045, 4.351, 5.787], [4.296, 10.121, 9.815], [8.348, 3.036, 8.127], [1.243, 9.675, 5.401], [7.553, 4.598, 10.082], [1.139, 6.344, 10.857], [0.204, 8.68, 6.177], [4.319, 8.385, 11.588], [5.117, 3.61, 14.098], [5.211, 0.31, 12.392], [1.166, 7.746, 10.003], [4.457, 6.346, 7.246], [6.006, 2.188, 14.182], [4.684, 7.358, 10.4], [7.862, 9.688, 6.347], [9.864, 2.401, 6.09], [1.058, 4.962, 9.998], [4.021, 10.445, 8.286], [7.293, 3.114, 5.679], [2.915, 6.08, 5.153], [0.78, 3.368, 9.752], [3.371, 5.82, 8.309], [4.822, 3.277, 6.597], [7.117, 3.914, 8.707], [9.681, 9.473, 10.227], [1.555, 5.878, 6.043], [7.193, 6.0, 10.758], [3.652, 4.265, 8.726], [3.831, 10.454, 5.166], [1.917, 5.953, 7.624], [3.85, 1.557, 8.376], [6.113, 4.17, 6.125], [1.608, 0.886, 11.059], [5.538, 7.984, 9.164], [9.87, 2.975, 10.453], [3.876, 3.595, 13.074], [1.891, 1.73, 6.019], [5.171, 9.845, 7.305], [1.9, 2.418, 10.51], [8.015, 0.734, 6.835], [0.844, 2.901, 6.524], [9.094, 7.026, 12.613], [9.223, 9.119, 5.669], [2.683, 10.059, 7.451], [0.941, 3.118, 8.137], [0.535, 9.114, 9.395], [7.088, 8.4, 9.099], [2.395, 0.167, 5.964], [10.267, 7.484, 19.133], [8.329, 0.531, 12.286], [8.362, 2.306, 6.656], [1.374, 10.463, 9.713], [4.749, 7.971, 5.247], [0.517, 7.113, 5.786], [4.431, 6.442, 5.632], [8.684, 8.608, 12.499], [0.293, 8.938, 7.784], [9.068, 3.201, 13.45], [5.069, 9.499, 5.706], [7.585, 7.146, 18.816], [6.36, 2.252, 18.791], [9.363, 0.361, 17.089], [3.708, 9.103, 21.054], [4.826, 7.354, 21.343], [6.191, 0.352, 22.815], [2.765, 9.036, 17.2], [3.707, 5.608, 21.054], [4.823, 0.353, 21.34], [4.549, 4.141, 15.547], [5.201, 2.112, 17.231], [7.489, 9.097, 22.444], [3.708, 2.106, 21.052], [2.762, 5.624, 17.327], [8.959, 5.6, 21.055], [6.235, 2.098, 20.857], [8.633, 0.347, 22.866], [4.739, 7.34, 15.373], [6.089, 5.876, 15.545], [2.241, 9.102, 22.448], [9.123, 3.651, 17.69], [3.384, 3.855, 22.867], [5.595, 6.14, 10.95], [2.364, 3.826, 19.027], [8.633, 3.846, 22.864], [4.823, 3.856, 21.34], [8.638, 7.349, 22.872], [7.486, 2.097, 22.441], [3.896, 0.424, 17.291], [8.062, 1.733, 17.89], [6.621, 9.894, 14.288], [2.238, 2.104, 22.443], [3.827, 7.355, 17.557], [0.942, 3.854, 22.816], [8.96, 9.097, 21.054], [1.243, 9.082, 18.683], [2.272, 6.074, 12.004], [10.077, 7.349, 21.346], [10.073, 3.849, 21.341], [0.989, 9.092, 20.863], [7.488, 5.598, 22.444], [10.356, 0.321, 19.047], [6.471, 8.941, 18.809], [3.39, 7.356, 22.874], [1.29, 2.073, 18.712], [8.632, 0.756, 15.09], [4.999, 3.798, 19.23], [5.377, 0.331, 19.12], [6.237, 9.095, 20.859], [6.196, 7.349, 22.817], [3.853, 3.824, 17.482], [10.472, 2.147, 17.089], [6.192, 3.852, 22.815], [2.238, 5.604, 22.446], [2.433, 0.344, 18.881], [0.985, 2.097, 20.859], [8.198, 3.796, 15.786], [9.828, 4.822, 14.795], [6.236, 5.599, 20.858], [9.887, 5.443, 16.822], [0.986, 5.598, 20.861], [1.153, 4.453, 14.29], [10.308, 3.7, 19.257], [3.384, 0.355, 22.865], [8.958, 2.096, 21.051], [4.352, 0.136, 15.262], [0.947, 7.348, 22.822], [0.942, 0.354, 22.816], [8.057, 9.405, 17.698], [9.098, 7.462, 17.446], [5.044, 7.437, 19.232], [10.074, 0.348, 21.341], [5.373, 9.08, 15.302], [7.481, 4.104, 18.732], [1.836, 5.592, 19.112], [8.002, 10.391, 13.868], [0.431, 0.953, 12.147], [2.456, 4.676, 13.092], [2.716, 2.137, 17.143], [6.469, 5.653, 18.977], [10.231, 6.523, 11.628], [7.64, 6.905, 16.083], [5.31, 9.069, 17.201], [7.837, 2.412, 14.631], [9.517, 6.607, 14.107], [5.428, 0.584, 13.891], [6.239, 4.762, 13.882], [9.568, 2.113, 12.028], [2.389, 7.362, 19.096], [5.398, 5.631, 17.442], [10.448, 9.054, 16.996]]}, "structure_after_r2SCAN": {"cell_angstrom": [10.5, 10.5, 28.0], "elements": "Si O O Si O O Si O O O O O O O O O O O Si Si O Si O O O O Si Si O O Si O O Si Si O Si O Si Si O O O O Si Si O O O O O O O Si Si O O O Si Si Si O O Si O O O Si O O O Si O Hf Hf O Hf O O O Hf O O Hf O O O O O O Hf Hf Hf O O O O Hf O Hf Hf O O Hf Hf O O Hf O Hf Hf O Hf O Hf O Hf O O O O O Hf O O Hf O O O Hf O O O O O O O O O O O Hf O Hf Ga O Ga Be O Ga O Ga O O O Ga O Be O Ga O O O", "tags": "1101100101110010011011110110010001000101000001111001001000110110100010101112221221122122211212112222111212211222211211112211221211212112212211121111111111111111111", "positions_angstrom": [[4.167, 9.987, 11.387], [3.457, 6.619, 9.694], [6.627, 9.704, 5.27], [8.502, 9.743, 11.126], [7.871, 7.096, 9.781], [6.718, 4.893, 7.464], [4.509, 2.993, 8.177], [5.884, 2.933, 9.021], [7.6, 8.615, 7.562], [2.747, 0.104, 11.829], [7.939, 6.216, 12.279], [7.228, 9.562, 10.153], [5.556, 5.339, 5.126], [1.045, 4.351, 5.787], [4.202, 9.993, 9.77], [8.348, 3.036, 8.127], [1.243, 9.675, 5.401], [7.539, 4.588, 10.104], [1.205, 6.422, 10.783], [0.204, 8.68, 6.177], [4.289, 8.35, 11.605], [5.088, 3.392, 13.64], [5.259, 0.307, 12.136], [1.34, 7.843, 9.952], [4.457, 6.346, 7.246], [5.991, 2.006, 13.884], [4.71, 7.318, 10.434], [7.862, 9.688, 6.347], [9.864, 2.401, 6.09], [1.072, 5.008, 9.969], [4.021, 10.445, 8.286], [7.293, 3.114, 5.679], [2.915, 6.08, 5.153], [0.8, 3.414, 9.725], [3.371, 5.82, 8.309], [4.822, 3.277, 6.597], [7.117, 3.914, 8.707], [9.707, 9.429, 10.142], [1.555, 5.878, 6.043], [7.25, 5.991, 10.82], [3.652, 4.265, 8.726], [3.831, 10.454, 5.166], [1.917, 5.953, 7.624], [3.85, 1.557, 8.376], [6.113, 4.17, 6.125], [1.615, 0.931, 11.05], [5.539, 7.91, 9.168], [9.873, 3.006, 10.345], [3.812, 3.369, 12.658], [1.891, 1.73, 6.019], [5.171, 9.845, 7.305], [1.905, 2.494, 10.56], [8.015, 0.734, 6.835], [0.844, 2.901, 6.524], [9.239, 7.161, 12.545], [9.223, 9.119, 5.669], [2.683, 10.059, 7.451], [0.941, 3.118, 8.137], [0.601, 9.161, 9.358], [7.082, 8.337, 9.071], [2.395, 0.167, 5.964], [10.365, 7.227, 18.632], [8.299, 0.585, 12.038], [8.362, 2.306, 6.656], [1.35, 10.564, 9.676], [4.749, 7.971, 5.247], [0.517, 7.113, 5.786], [4.431, 6.442, 5.632], [8.742, 8.741, 12.466], [0.293, 8.938, 7.784], [8.964, 3.186, 13.189], [5.069, 9.499, 5.706], [7.669, 6.894, 18.29], [6.427, 2.01, 18.312], [9.442, 0.13, 16.645], [3.801, 8.86, 20.569], [4.918, 7.111, 20.857], [6.284, 0.108, 22.33], [2.859, 8.793, 16.74], [3.8, 5.365, 20.569], [4.916, 0.11, 20.855], [4.547, 3.957, 15.08], [5.281, 1.884, 16.745], [7.582, 8.854, 21.958], [3.801, 1.862, 20.567], [2.84, 5.391, 16.829], [9.052, 5.357, 20.569], [6.328, 1.854, 20.371], [8.726, 0.104, 22.38], [4.833, 7.063, 14.923], [6.192, 5.58, 15.063], [2.333, 8.858, 21.962], [9.185, 3.401, 17.252], [3.477, 3.612, 22.381], [5.667, 6.182, 11.069], [2.428, 3.612, 18.537], [8.726, 3.603, 22.379], [4.916, 3.613, 20.855], [8.731, 7.106, 22.386], [7.578, 1.854, 21.956], [3.973, 0.188, 16.85], [8.143, 1.493, 17.459], [6.669, 9.732, 13.956], [2.331, 1.86, 21.957], [3.917, 7.101, 17.066], [1.035, 3.611, 22.331], [9.053, 8.854, 20.568], [1.337, 8.839, 18.195], [2.239, 6.08, 11.996], [10.17, 7.106, 20.861], [10.166, 3.606, 20.856], [1.082, 8.849, 20.378], [7.581, 5.355, 21.958], [10.434, 0.088, 18.585], [6.552, 8.687, 18.319], [3.482, 7.113, 22.388], [1.37, 1.849, 18.232], [8.657, 0.644, 14.737], [5.071, 3.549, 18.754], [5.442, 0.086, 18.636], [6.329, 8.852, 20.374], [6.289, 7.106, 22.331], [3.92, 3.592, 17.014], [10.537, 1.926, 16.637], [6.285, 3.609, 22.329], [2.33, 5.361, 21.961], [2.504, 0.106, 18.415], [1.078, 1.854, 20.373], [8.066, 3.726, 15.465], [9.762, 4.79, 14.415], [6.329, 5.356, 20.373], [9.964, 5.203, 16.433], [1.079, 5.354, 20.375], [1.013, 4.209, 13.874], [10.401, 3.484, 18.787], [3.477, 0.112, 22.38], [9.05, 1.853, 20.565], [4.389, -0.111, 14.842], [1.039, 7.105, 22.336], [1.035, 0.11, 22.331], [8.136, 9.153, 17.209], [9.194, 7.239, 16.942], [5.132, 7.191, 18.747], [10.167, 0.105, 20.856], [5.398, 8.813, 14.828], [7.571, 3.835, 18.343], [1.843, 5.369, 18.588], [8.064, 10.214, 13.558], [0.418, 0.97, 12.11], [2.404, 4.471, 12.774], [2.794, 1.897, 16.686], [6.574, 5.397, 18.496], [10.238, 6.711, 11.404], [7.774, 6.594, 15.545], [5.396, 8.806, 16.728], [7.79, 2.287, 14.328], [9.866, 6.727, 13.954], [5.487, 0.436, 13.641], [6.218, 4.514, 13.357], [9.535, 2.08, 11.85], [2.469, 7.116, 18.606], [5.502, 5.366, 16.972], [10.541, 8.837, 16.522]]}, "run_times": ["melt and quench of 2 cells with the learned potential PET-MAD, 64 runs (163 atoms): 2,956 to 6,486 s each on 4 vCPUs (AMD EPYC).", "r²SCAN relaxation, 128 runs (163 atoms): 114 to 1,093 s each on 16 vCPUs (AMD EPYC, Intel Xeon).", "HSE06 single point, 4 runs (163 atoms): 380 to 1,127 s each on 16 vCPUs (AMD EPYC, Intel Xeon)."]}